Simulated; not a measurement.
{"formula": "V12Zn3Si", "space_group": "Pmmm", "property": "relaxed structure and formation energy", "method": {"name": "r²SCAN", "program": "dft", "known_error": "On magnetic metals in our tests, it missed measured formation enthalpies by 0.08 eV per atom and volumes by 2% on average. Its competing phases and elements may have used any of our builds. Put on one zero, their energies agreed within 0.13 meV per atom in nine of ten, but about one magnetic run in fifty ended in another state."}, "notes": ["A learned potential took the relaxation's first steps, and DFT finished it. No distortion of lower symmetry was looked for, except any that an order of spins or orbitals brings, so the crystal may be unstable against one.", "The hull is built from a list of measured and predicted phases of these elements, in the same method. Most of those were relaxed by a learned potential and then loosely by DFT, which in a few left the potential's cell as it was.", "In our tests the cohesive energies of 22 transition metals missed by 0.4 eV per atom on average, and a compound carries its elements' errors in proportion.", "The states at the Fermi level are averaged over about 0.1 eV.", "A label such as V1 counts that element's sites, in the structure's order.", "The formation energy is relative to bcc V, hcp Zn and diamond Si.", "Our list of phases has no other structure of this formula, so none was compared.", "r²SCAN can give a metal moments that are too large, or that the real one lacks, and can choose the wrong order."], "caution": "Some of these results are doubtful; see the notes after them.", "structure": {"cell": {"a": 4.744, "b": 4.759, "c": 9.483}, "sites": [["V", "2m", 0, 0.2492, 0], ["V", "2n", 0, 0.2567, 0.5], ["V", "2s", 0.5, 0, 0.1229], ["V", "2s", 0.5, 0, 0.3741], ["V", "4x", 0.2512, 0.5, 0.2562], ["Zn", "1f", 0.5, 0.5, 0], ["Zn", "2q", 0, 0, 0.2512], ["Si", "1h", 0.5, 0.5, 0.5]], "relaxed_in": "r²SCAN", "before_relaxation": {"source": "a calculated one from the Alexandria database", "space_group": "Pmmm", "cell": {"a": 4.751, "b": 4.757, "c": 9.507}, "sites": [["V", "2m", 0, 0.2474, 0], ["V", "2n", 0, 0.2568, 0.5], ["V", "2s", 0.5, 0, 0.1217], ["V", "2s", 0.5, 0, 0.3752], ["V", "4x", 0.2524, 0.5, 0.2565], ["Zn", "1f", 0.5, 0.5, 0], ["Zn", "2q", 0, 0, 0.2508], ["Si", "1h", 0.5, 0.5, 0.5]]}}, "values": {"formation_energy_eV_per_atom": -0.132, "energy_above_hull_meV_per_atom": 36, "cohesive_energy_eV_per_atom": 4.2, "band_gap_eV": 0.0, "states_at_fermi_level_per_eV_per_atom": 1.08, "unenhanced_sommerfeld_coefficient_mJ_per_K2_per_mol_of_atoms": 2.54, "density_g_per_cm3": 6.48, "volume_Å3_per_atom": 13.38, "magnetic_order": "antiferromagnetic", "kind_of_order_is_decided_in_this_method": true, "net_moment_μB_per_formula_unit": 0.0, "dimensions_of_bonding": 3, "is_polar": false, "nearest_neighbours_Å": {"V–V": 2.32, "V–Si": 2.6, "V–Zn": 2.64}, "neighbours": {"V1 and V3": "10 V (2 at 2.33 to 2.39 and 8 at 2.90 to 2.96 Å) and 4 Zn at 2.65 to 2.67 Å", "V2 and V4": "10 V (2 at 2.32 to 2.44 and 8 at 2.85 to 2.92 Å), 2 Si at 2.64 to 2.66 Å and 2 Zn at 2.64 to 2.66 Å", "V5": "10 V (2 at 2.36 to 2.38 and 8 at 2.85 to 2.96 Å), 1 Si at 2.60 Å and 3 Zn (2 at 2.66 and 1 at 2.70 Å)", "Zn1 and Zn2": "12 V at 2.64 to 2.70 Å [icosahedron]", "Si": "12 V (4 at 2.60, 4 at 2.64 and 4 at 2.66 Å) [icosahedron]"}, "lowest_mixture_of_other_formulas": [{"formula": "V2Zn", "space_group": "Fmmm", "share_of_atoms": 0.562, "formation_energy_eV_per_atom": -0.064, "structure_is_from": "Alexandria"}, {"formula": "V13Si3", "space_group": "Fm-3", "share_of_atoms": 0.333, "formation_energy_eV_per_atom": -0.395, "structure_is_from": "our own calculations"}, {"formula": "V", "share_of_atoms": 0.104}], "energy_above_that_mixture_meV_per_atom": 36}, "notes_on_the_results": {"notes": ["In its magnetic order, a distortion shifts atoms by up to 0.02 Å, which is averaged out in the structure that is given."]}, "run_times": {"relaxation_and_ground_state": ["The learned potential PET-OMat, first guess at the structure, which DFT may not use (16 atoms): 10 s on 4 vCPUs (AMD EPYC).", "r²SCAN single point, 3 runs (16 atoms): from 14 s to 24 s (both of those: 48 k-points, spin-polarised) on 4 vCPUs (Intel Xeon), summing to 57 s.", "r²SCAN single point, 57 runs (spin-polarised): from 11 s (16 atoms, 216 k-points, light settings) to 2.0 min (32 atoms, 144 k-points, light settings) on 16 vCPUs, summing to 38 min.", "r²SCAN relaxation, 7 runs (spin-polarised): from 29 s (16 atoms, 180 k-points, 5 steps) to 2.1 min (16 atoms, 180 k-points, 10 steps) on 16 vCPUs, summing to 7.7 min.", "r²SCAN single point, 3 runs (16 atoms, 216 k-points, spin-polarised, light settings): 35 s to 4.5 min each on 16 vCPUs (AMD EPYC), summing to 6.5 min.", "r²SCAN single point with band energies (32 atoms, 224 k-points, bands at 129 k-points, spin-polarised): 2.8 min on 16 vCPUs (Intel Xeon).", "Together these used 15 vCPU-hours."]}}